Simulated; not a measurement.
{"formula": "RhCu2", "space_group": "P-3m1", "property": "magnetic ordering temperature, exchange couplings and magnons", "method": {"name": "r²SCAN linear response, with a classical Monte Carlo", "program": "The DFT code and UppASD 6.0.2"}, "notes": ["The spins are turned slightly, with all the electrons free to relax, and the energy is mapped on E = −Σ J e·e over pairs of unit vectors, so a positive J favours parallel spins.", "The Curie–Weiss temperature is much rougher than an ordering temperature, and can have the wrong sign where couplings compete.", "A coupling's neighbours are the number of such pairs that an atom of its first site has, on average."], "caution": "Some of these results are doubtful; see the notes after them.", "structure": {"cell": {"a": 2.617, "c": 6.279}, "sites": [["Rh", "1a", 0, 0, 0], ["Cu", "2d", "1/3", "2/3", 0.3408]], "relaxed_in": "r²SCAN", "starting_structure": "a calculated one from the Alexandria database"}, "values": {"neel_temperature_K": 146, "mean_field_temperature_K": 180, "curie_weiss_temperature_K": 171, "model_keeps_the_order": true, "magnon_bandwidth_meV": 335, "mean_spins_with_what_they_induce_μB": {"Rh": 0.39}, "chief_couplings": [{"pair": "Rh–Rh", "distance_Å": 2.62, "neighbours": 6, "spins": "parallel", "J_meV": 4.8}, {"pair": "Rh–Rh", "distance_Å": 5.23, "neighbours": 6, "spins": "parallel", "J_meV": 1.04}, {"pair": "Rh–Rh", "distance_Å": 6.28, "neighbours": 2, "spins": "opposed", "J_meV": -0.55}, {"pair": "Rh–Rh", "distance_Å": 6.92, "neighbours": 12, "spins": "parallel", "J_meV": -0.25}, {"pair": "Rh–Rh", "distance_Å": 7.85, "neighbours": 6, "spins": "parallel", "J_meV": 1.4}, {"pair": "Rh–Rh", "distance_Å": 9.44, "neighbours": 12, "spins": "parallel", "J_meV": 0.19}]}, "ground_state": {"method": "r²SCAN", "program": "dft", "energy_above_hull_meV_per_atom": 34, "magnetic_order": "antiferromagnetic", "kind_of_order_is_decided_in_this_method": false}, "notes_on_the_results": {"notes": ["In this calculation it is a metal.", "All of one atom's couplings add up to: Rh +46.6 meV. In such a sum each counts as positive where it favours this order. The model fades them out between 12 and 24 Å, and each sum is of the faded ones, though the chief couplings are given whole. In the model, parallel spins lie 1.2 meV per spin above this order, with the structure held.", "In the model this order is stable against every small turn, so no spiral, canting or other order lies lower.", "In one direction its order has next to no stiffness, since its layers or chains are hardly coupled or since couplings cancel, and a lone layer or chain of such spins never quite orders. So the Monte Carlo's figure is only an estimate: the temperature at which the order spreads across the finite sample that was simulated, or across one of its layers. Whether and where the real crystal orders would depend on its anisotropy and on quantum fluctuations, which are left out.", "The magnons are from linear spin-wave theory without anisotropy, and long waves travel at 23 km/s in the fastest direction and 6.2 in the slowest. But the long waves depend too much on distant couplings for that to be given as a value. The higher magnons would be broadened by the electrons' spin flips. The model holds these small moments at a fixed size, so its magnons may be far off.", "The response is on a k-mesh of 1,444 points, with a smearing of 0.1 eV.", "Moments this small change their size as they turn, which the model leaves out, so the temperatures may be wrong by a factor of two or more.", "A metal's distant couplings converge slowly. In our test on 142 metals of up to 16 atoms, by the force theorem, a k-mesh 1.5 times as fine, with the couplings faded out by 36 Å, changed the mean-field temperature by a median 1%. It changed those stiffnesses and magnon speeds that we would give as values by a median 3%, and one in ten by over 14%, and it reversed the order's stability against small turns in 9 of the metals.", "The remaining notes are on the crystal's structure and ground state.", "The magnetic order is undecided, since the lowest states are too close to rank with confidence. DFT often gives a metal weak moments that the real one lacks, so this one's may not be real."]}, "run_times": {"this_property": ["r²SCAN single point (6 atoms, 300 k-points, spin-polarised, light settings): 6 s on 4 vCPUs (AMD EPYC).", "r²SCAN single point with exchange couplings (6 atoms, 1,444 k-points, spin-polarised): 5.4 min on 8 vCPUs (Intel Xeon).", "UppASD, classical Heisenberg Monte Carlo temperature scan with the model's ground state and spin waves (2 spins and 1,566 couplings per cell, supercells of some thousands of spins): 7.8 min on 4 vCPUs (AMD EPYC).", "Together these used 75 vCPU-minutes."]}}